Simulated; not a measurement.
{"formula": "CaPt6B3", "space_group": "Cm", "property": "optical response and colour of a metal", "method": {"name": "r²SCAN", "program": "dft", "known_error": "In our tests on 21 metals, its reflectance near 633 nm missed the measured one by 4 percentage points in the median, but by 19 to 28 in copper, TiN and AuAl₂, and in an earlier test by 38 in VN."}, "notes": ["The spectrum is that of independent particles, without local fields or spin–orbit coupling. The free electrons' damping isn't calculated, but taken as 0.1 eV. The transitions between bands are smeared by 0.1 eV, and their lifetimes, which would smooth peaks and dips, are left out.", "A reflectance is a flat surface's at normal incidence, and the colour is that of its mirror reflection in daylight. They and ε are means over polarisations. The film is free-standing and has that mean ε, and the sunlight is AM1.5G. The sphere is far smaller than the wavelength, and a value for a range is a mean over photon energy.", "The lowest plasmon is taken as the first energy at which ε₁ rises through zero with an ε₂ under 2, or under 5 if that zero is sharp."], "values": {"unscreened_plasma_energy_of_free_electrons_eV": 3.45, "least_unscreened_plasma_energy_over_polarisations_eV": 2.85, "polarisation_of_plasmon_and_onset": "in the direction in which the crystal conducts best", "lowest_plasmon_eV": null, "interband_onset_eV": null, "reflectance_percent": {"450 nm": 52, "550 nm": 55, "633 nm": 60, "650 nm": 61}, "permittivity_at_633_nm": {"ε1": -5.3, "ε2": 23}, "interband_ε2": {"0.5 eV": 67, "0.75 eV": 72, "1 eV": 46, "1.25 eV": 38, "1.5 eV": 31, "2 eV": 21, "3 eV": 13, "5 eV": 8.2}, "plasmonic_quality_−ε1/ε2_at_633_nm": 0.23, "colour_CIELAB": {"L*": 80, "a*": 2, "b*": 4, "C*": 4}, "sunlight_absorbed_by_an_opaque_piece_percent": 39, "daylight_through_a_10_nm_film_percent": 23, "width_of_hyperbolic_range_eV": 0.0, "absorption_of_a_small_sphere_in_water_um2_per_um3": {"400 to 700 nm": 16, "700 to 1350 nm": 4.3}, "mean_interband_ε2_from_800_to_2500_nm": 51}, "structure": {"cell": {"a": 5.673, "b": 9.642, "c": 5.497, "beta": 108.68}, "sites": [["Ca", "2a", 0, 0, 0], ["Pt", "2a", 0.4591, 0, 0.8991], ["Pt", "2a", 0.5161, 0, 0.4263], ["Pt", "4b", 0.2302, 0.2536, 0.9199], ["Pt", "4b", 0.4575, 0.3169, 0.4446], ["B", "2a", 0.1785, 0, 0.526], ["B", "4b", 0.0663, 0.3292, 0.2002]], "relaxed_in": "r²SCAN", "starting_structure": "a calculated one from the Alexandria database"}, "ground_state": {"method": "r²SCAN", "program": "dft", "energy_above_hull_meV_per_atom": 100, "magnetic_order": "none"}, "notes_on_the_results": {"notes": ["The free electrons' plasma energy is 3.45 eV (4.4 at 31° from c, 2.9 at 12° from a and 2.8 along b). The plasmon is given for light polarised in the direction in which the crystal conducts best. That polarisation's ε₁ first rises through zero at 2.19 eV, but with an ε₂ of 17 that is too damped to count as a plasmon. That polarisation has no plasmon up to 24 eV.", "Up to 8 eV, the mean ε₂ of the transitions between bands has a local peak of 76 at 0.6 eV. For light polarised in the direction in which the crystal conducts best, the ε₂ of the transitions between bands is already over 1 at 0.3 eV, the lowest energy that is looked at, so no onset is given.", "At 633 nm, depending on the polarisation, the reflectance runs from 56 to 64%, a contrast of 7 points by the unrounded values.", "The absorption of a small sphere of it in water has no strong, clear peak between 0.5 and 5 eV, but rises to 54 μm² per μm³ by 5 eV. The sphere's plasmon needs ε₁ near −3.5 and a small ε₂.", "From 4.81 eV to 6.60 eV, ε₁ is negative for one polarisation and positive for another, and that is the widest of several such stretches. But to count as hyperbolic it has to be larger in size than ε₂ in both, and no such range is 0.05 eV wide. Within that stretch it comes nearest at 5.82 eV, where ε is −0.61 + 7.8i nearly perpendicular to the bc plane and 0.59 + 7.8i at 7° from c."]}, "run_times": {"this_property": ["r²SCAN single point with independent-particle optics (10 atoms, 8×8×8 k-mesh, 144 bands, k·p interpolation between the k-points): 1.8 min on 16 vCPUs (Intel Xeon)."]}}